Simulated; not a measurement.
{"formula": "SrRuO4", "space_group": "I4_1/a", "property": "vacancy", "of": {"defect": "Sr vacancy", "charge": 0}, "method": {"name": "r²SCAN supercell, relaxed in a fixed cell", "program": "our DFT code", "known_error": "In 25 pure metals the vacancy's energy was 0.3 eV from the measured one on average and up to 1.1 eV off, and five vacancies other than O's in compounds with a gap were 0.2 to 1.1 eV too low; no alloy or metallic compound was checked, and of magnetic compounds only two oxides, whose O vacancies were 0.3 and 0.9 eV too high."}, "notes": ["It is in an antiferromagnetic supercell of 72 atoms that repeats every 10.4 Å.", "In the compound the chemical potential of Sr is at most its element's, and wherever it is lower, the vacancy costs less by as much.", "Only the neutral defect was calculated, though in a crystal with a gap a charged one may cost less.", "The remaining notes are on the crystal's structure and ground state.", "r²SCAN can choose the wrong magnetic order, or give one to a crystal that really has none."], "caution": "Some of these results are doubtful; see the notes after them.", "structure": {"origin_choice": 2, "cell": {"a": 5.379, "c": 12.095}, "sites": [["Sr", "4a", 0, 0.25, 0.125], ["Ru", "4b", 0, 0.25, 0.625], ["O", "16f", 0.1367, 0.0101, 0.7052]], "relaxed_in": "r²SCAN", "starting_structure": "a calculated one from the Open Quantum Materials Database"}, "values": {"formation_energy_with_its_atom_put_in_its_element_eV": 7.95, "the_same_with_no_atom_moved_eV": 8.48, "element_as": "fcc Sr (space group Fm-3m, ferromagnetic in r²SCAN, unlike the real metal; the moments lower that metal by about 8 meV per Sr atom)", "change_of_net_moment_muB": null}, "ground_state": {"method": "r²SCAN", "program": "our DFT code", "energy_above_hull_meV_per_atom": 0, "magnetic_order": "antiferromagnetic"}, "notes_on_the_results": {"notes": ["Relaxing moves the nearest atoms: 8 O by 0.12 Å outwards on average.", "It has a net moment of 0.28 μB. This cell's electrons don't divide between the spins in whole numbers, as a lone defect's would, so its moment is unsure. The crystal's gap in r²SCAN is 0.89 eV, and the vacancy leaves 2.0 empty states about 0.1 eV above the valence band. Its filled levels lie up to about 0.1 eV above the valence band.", "Many real oxides, nitrides and halides trap a hole on one or two anions beside a cation's vacancy, and a functional without exact exchange tends to spread it. So such a vacancy's empty levels may lie much deeper in the gap, and nothing here shows that it is a shallow acceptor.", "A learned potential (PET-OMat) gave DFT its first guess, and found no other low minimum by pushing the atoms around this vacancy. Four further starting structures for DFT had a new bond between two of the vacancy's anions. Those gave no clearly lower form.", "The remaining notes are on the crystal's structure and ground state.", "An estimate puts this formula's other structure higher. It rests on a stored DFT result in VASP's r²SCAN, shifted by a fit to the scale of our DFT code's r²SCAN. Only the shift depends on a structure that a learned potential relaxed.", "Without a U, the gap in r²SCAN of a compound with moments on an open d shell can be several times too narrow.", "The ground state leaves out spin–orbit coupling, which is strong on Ru, and can change or remove the moments, and with them the order and any gap."]}, "run_times": {"this_property": ["The learned potential PET-OMat, relaxations of a supercell with a vacancy (71 atoms, 1 defect position): 1.7 min on 16 vCPUs (Intel Xeon).", "Our DFT code, r²SCAN relaxation in a fixed cell, 6 runs (12 k-points, spin-polarised): from 91 s (72 atoms, 6 steps) to 3.4 min (71 atoms, 11 steps) on 16 vCPUs (AMD EPYC), summing to 16 min.", "Our DFT code, r²SCAN single point, 7 runs (71 atoms, spin-polarised): from 57 s (12 k-points) to 3.4 min (45 k-points) on 16 vCPUs (AMD EPYC), summing to 9.7 min.", "Our DFT code, r²SCAN single point, 2 runs (24 atoms, spin-polarised): 48 s (36 k-points) and 1.9 min (135 k-points) on 4 vCPUs (Intel Xeon).", "Together these used 7.6 vCPU-hours.", "Its runs, timed or not, include those on the perfect crystal, but not any shared ones behind its element's energy."]}}